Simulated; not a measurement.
{"formula": "InTi4N3", "space_group": "P6_3/mmc", "property": "plasma frequency and Fermi velocity", "method": {"name": "r²SCAN", "program": "The DFT code and BoltzTraP2 26.3.1", "known_error": "In our tests on 28 metals, its plasma frequencies missed the measured ones by 13% in the median and were mostly too high, most of all in the magnets Fe and FeSn, at 1.7 and 2.6 times the measured."}, "notes": ["BoltzTraP2 interpolated the bands from 1655 irreducible k-points. The sums over the Fermi surface are at 300 K, without spin–orbit coupling. The plasma frequency is Drude's, unscreened. All electrons are taken to have one mean free path λ, which isn't calculated. Correlations that make electrons heavier are left out."], "structure": {"cell": {"a": 3.02, "c": 23.909}, "sites": [["In", "2c", "1/3", "2/3", 0.25], ["Ti", "4e", 0, 0, 0.1492], ["Ti", "4f", "1/3", "2/3", 0.0523], ["N", "2a", 0, 0, 0], ["N", "4f", "1/3", "2/3", 0.6026]], "relaxed_in": "r²SCAN", "starting_structure": "a calculated one, made by putting other elements into a structure from the Materials Project or the Crystallography Open Database and relaxing it with the learned potential PET-OMat"}, "values": {"plasma_frequency_eV": 1.73, "rms_fermi_velocity_1e5_m_per_s": 2.5, "resistivity_times_mean_free_path_1e-16_ohm_m2": 45.7, "lowest_plasma_frequency_eV": 1.64, "highest_plasma_frequency_eV": 1.9, "resistivity_times_mean_free_path_along_best_axis_1e-16_ohm_m2": 37.3, "resistivity_times_mean_free_path_along_worst_axis_1e-16_ohm_m2": 51.6}, "ground_state": {"method": "r²SCAN", "program": "dft", "energy_above_hull_meV_per_atom": 0, "magnetic_order": "none"}, "notes_on_the_results": {"notes": ["The plasma frequency is 1.64 eV in the ab plane and 1.90 along c, with a root mean square of 1.73.", "The resistivity times λ is 51.6 × 10⁻¹⁶ Ω m² in the ab plane and 37.3 along c, with a harmonic mean of 45.7."]}, "run_times": {"this_property": ["r²SCAN single point with band energies, 10 runs (16 atoms, 338 k-points): from 9 s (bands at 104 k-points) to 34 s (bands at 827 k-points) on 16 vCPUs (AMD EPYC), summing to 3.1 min.", "BoltzTraP2, band interpolation and Boltzmann transport, 5 runs (16 atoms, 12 bands): from 3 s (54 irreducible k-points) to 23 s (1,655 irreducible k-points) on 4 vCPUs (Intel Xeon), summing to 43 s.", "Together these used 53 vCPU-minutes."]}}